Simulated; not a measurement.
{"formula": "Mg2GaSbN4", "space_group": "Pmn2_1", "property": "piezoelectric response", "method": {"name": "r²SCAN, from the Berry phases and stresses of strained cells, the Born charges and the vibrations at Γ, at 0 K", "program": "dft", "known_error": "In our tests of r²SCAN on three crystals like wurtzite, d₃₃ was 2 to 20% from the measured one, and a soft crystal's coefficients, or those whose electrons' and atoms' parts largely cancel, can be much further off."}, "notes": ["The coefficients are the independent ones of one domain, in Voigt's notation, with x along a and y in the plane of a and b. e is for a held strain, and d for a free crystal.", "The values leave out spin–orbit coupling.", "The remaining notes are on the crystal's structure and ground state.", "The gap in r²SCAN is typically 20 to 30% too narrow, by our tests."], "values": {"largest_longitudinal_e_C_per_m2": 1.22, "largest_longitudinal_d_pC_per_N": 7.0, "largest_shear_d_pC_per_N": 9.4, "size_of_hydrostatic_d_pC_per_N": 0.7, "largest_longitudinal_g_mV_m_per_N": 70.4, "largest_thickness_coupling_k2_percent": 6.4, "largest_shear_thickness_coupling_k2_percent": 8.0, "largest_clamped_film_e31f_C_per_m2": 1.05, "largest_harvesting_figure_GPa": 11.9, "e_C_per_m2": {"e15": 0.4, "e24": 0.31, "e31": 0.47, "e32": 0.61, "e33": -1.22}, "d_pC_per_N": {"d15": 6.1, "d24": 4.2, "d31": 2.2, "d32": 4.1, "d33": -7.0}, "elastic_constants_GPa": {"C11": 279, "C12": 90.9, "C13": 73.6, "C22": 256, "C23": 89.8, "C33": 250, "C44": 75.1, "C55": 64.6, "C66": 60.7}}, "structure": {"cell": {"a": 6.55, "b": 5.872, "c": 5.34}, "sites": [["Mg", "4b", 0.2497, 0.1658, 0], ["Ga", "2a", 0, 0.3377, 0.4949], ["Sb", "2a", 0, 0.6579, 0.9945], ["N", "2a", 0, 0.3436, 0.1298], ["N", "2a", 0, 0.6499, 0.6212], ["N", "4b", 0.2482, 0.1757, 0.6063]], "relaxed_in": "r²SCAN", "starting_structure": "a calculated one from the Alexandria database"}, "ground_state": {"method": "r²SCAN", "program": "dft", "energy_above_hull_meV_per_atom": 3, "magnetic_order": "none"}, "notes_on_the_results": {"notes": ["The longitudinal e is largest in size along c, at −1.22 C/m². Of that, +0.47 comes from the electrons with the atoms held, and −1.69 from the atoms' shifts, to which the vibration at 475 cm⁻¹ (71% N and 26% Mg, by kinetic energy) gives −0.85.", "A plate's most nearly longitudinal thickness vibration has a coupling k² of up to 6.4%, with the plate's normal along c. Along it, the static permittivity with the cell held is 9.8, and the stiffness against stretching is 250 GPa. A shear thickness vibration's k² is up to 8.0%, with the normal along (x, y, z) = (0.00, 0.56, 0.83). Its motion is along (x, y, z) = (0.00, 0.84, −0.54), with an e of 0.76 C/m² in size and a stiffness at zero field of 80.9 GPa. The static permittivity along that normal is 9.2.", "In a film that its substrate holds in the plane, the transverse coefficient e₃₁,f, which is the charge on its faces for a stretch in the plane, is up to 1.05 C/m² in size, with the film's normal along c. With that normal, e₃₁,f is +1.05 C/m² for a stretch along (x, y, z) = (0.00, 1.00, 0.00), against +0.83 for one across that. Of the +1.05, −0.51 comes from the electrons with the atoms held, and +1.56 from the atoms' shifts, to which the vibration at 475 cm⁻¹ (71% N and 26% Mg, by kinetic energy) gives +1.00. The harvesting figure e₃₁,f²/ε is up to 11.9 GPa, with the normal along c, where the film's relative permittivity is 10.5.", "In size, the largest longitudinal d is 7.0 pC/N, along c. The largest voltage coefficient g of a plate with electrodes on its faces, which is d over the free crystal's permittivity, both along its normal, is 70.4 mV m/N, along c. The largest shear coefficient of any cut is 9.4 pC/N in size, with the field along (x, y, z) = (0.00, 0.54, 0.84), and the shear in a plane that contains the field. The hydrostatic coefficient, which is the polarisation that an equal pressure on all sides gives, is 0.7 pC/N in size. For a field along the polar axis, in whichever sense gives the larger result, the least of the three principal strain coefficients is −4.1 pC/N."]}, "run_times": {"this_property": ["r²SCAN DFPT Γ-point phonons, permittivity and Born charges with their ground state (16 atoms, 72 k-points, 336-point k-mesh for the density and further k-points of its own for the field's response): 1.8 min on 16 vCPUs (AMD EPYC).", "r²SCAN single point with Berry-phase polarisation (16 atoms, 180 k-points): 60 s on 4 vCPUs (AMD EPYC).", "r²SCAN single point with Berry-phase polarisation, 6 runs (16 atoms, 180 k-points): 28 to 42 s each on 16 vCPUs (AMD EPYC), summing to 3.1 min.", "Together these used 83 vCPU-minutes."]}}